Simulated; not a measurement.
{"formula": "Ba2ThBe2As4", "space_group": "C2/m", "property": "band gap", "method": {"name": "HSE06, without phonons or spin–orbit coupling, but for the values that name the coupling", "program": "dft", "known_error": "In our tests on 27 semiconductors to which it gave under 1 eV, HSE06 missed the measured gap by 0.2 eV on average."}, "notes": ["HSE06's band edges were sought on its k-mesh, at points where the ground state's bands lie at or near their edges, and where its own levels pointed to a narrower gap. So a place that symmetry doesn't fix is usually taken from those bands, and is only rough.", "The change that spin–orbit coupling makes to the gap is from HSE06 made self-consistent with it.", "Coordinates of k are in the reciprocal axes of the conventional cell."], "values": {"band_gap_eV": 0.6, "gap_type": "indirect", "valence_top_at": "near k = (1, 0.19, 0)", "conduction_bottom_at": "zone-boundary point k = (1, 0, 0)", "least_direct_gap_eV": 0.88, "least_direct_gap_at": "zone-boundary point k = (1, 0, 0)", "band_gap_with_spin_orbit_eV": 0.59, "least_direct_gap_with_spin_orbit_eV": 0.84}, "structure": {"cell": {"a": 15.36, "b": 4.127, "c": 7.686, "beta": 111.01}, "sites": [["Ba", "4i", 0.1361, 0, 0.5738], ["Th", "2a", 0, 0, 0], ["Be", "4i", 0.3251, 0, 0.0229], ["As", "4i", 0.2066, 0, 0.1578], ["As", "4i", 0.475, 0, 0.2477]], "relaxed_in": "r²SCAN+rVV10", "starting_structure": "a calculated one from the Alexandria database"}, "ground_state": {"method": "r²SCAN+rVV10", "program": "dft", "energy_above_hull_meV_per_atom": 50, "band_gap_eV": 0.44, "band_gap_with_spin_orbit_eV": 0.43, "magnetic_order": "none"}, "notes_on_the_results": {"notes": ["At their nearest, the two edges' k-points lie 0.28 Å⁻¹ apart."]}, "run_times": {"this_property": ["HSE06 single point with band energies, 2 runs (9 atoms): 5 s (16 k-points, bands at 1 k-point) and 48 s (80 k-points, bands at 5 k-points) on 16 vCPUs.", "HSE06+SOC single point with band energies (9 atoms, 16 k-points, bands at 1 k-point): 66 s on 16 vCPUs (Intel Xeon).", "Together these used 32 vCPU-minutes."]}}